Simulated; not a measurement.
{"formula": "Cs4AgAuSb2", "space_group": "C2/m", "property": "band gap", "method": {"name": "HSE06, without phonons or spin–orbit coupling, but for the values that name the coupling", "program": "dft", "known_error": "In our tests on 80 compounds of Cu or Ag, HSE06 missed the measured gap by 0.35 eV on average, and was usually too narrow."}, "notes": ["The change that spin–orbit coupling makes to the gap is from HSE06 made self-consistent with it.", "Coordinates of k are in the reciprocal axes of the conventional cell."], "values": {"band_gap_eV": 1.67, "gap_type": "indirect", "valence_top_at": "Γ", "conduction_bottom_at": "zone-boundary point k = (0.5, 0.5, 0)", "least_direct_gap_eV": 1.76, "least_direct_gap_at": "Γ", "band_gap_with_spin_orbit_eV": 1.63, "least_direct_gap_with_spin_orbit_eV": 1.72}, "structure": {"cell": {"a": 8.208, "b": 11.53, "c": 6.857, "beta": 89.72}, "sites": [["Cs", "8j", 0.1644, 0.3318, 0.2533], ["Ag", "2a", 0, 0, 0], ["Au", "2c", 0, 0, 0.5], ["Sb", "4i", 0.2493, 0, 0.2505]], "relaxed_in": "r²SCAN+rVV10", "starting_structure": "a calculated one from the Open Quantum Materials Database"}, "ground_state": {"method": "r²SCAN+rVV10", "program": "dft", "energy_above_hull_meV_per_atom": 1, "band_gap_eV": 1.28, "band_gap_with_spin_orbit_eV": 1.25, "magnetic_order": "none"}, "run_times": {"this_property": ["HSE06 single point with band energies, 2 runs (8 atoms): 30 s (18 k-points, bands at 1 k-point) and 46 s (60 k-points, bands at 7 k-points) on 16 vCPUs (Intel Xeon).", "HSE06+SOC single point with band energies (8 atoms, 18 k-points, bands at 1 k-point): 53 s on 16 vCPUs (AMD EPYC).", "Together these used 34 vCPU-minutes."]}}